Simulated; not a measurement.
{"formula": "CuAu5Si", "space_group": "P4/mmm", "property": "optical response and colour of a metal", "method": {"name": "r²SCAN", "program": "dft", "known_error": "In our tests on 21 metals, its reflectance near 633 nm missed the measured one by 4 percentage points in the median, but by 19 to 28 in copper, TiN and AuAl₂, and in an earlier test by 38 in VN."}, "notes": ["The spectrum is that of independent particles, without local fields or spin–orbit coupling. The free electrons' damping isn't calculated, but taken as 0.1 eV. The transitions between bands are smeared by 0.1 eV, and their lifetimes, which would smooth peaks and dips, are left out.", "A reflectance is a flat surface's at normal incidence, and the colour is that of its mirror reflection in daylight. They and ε are means over polarisations. The film is free-standing and has that mean ε, and the sunlight is AM1.5G. The sphere is far smaller than the wavelength, and a value for a range is a mean over photon energy.", "r²SCAN puts the filled d bands of Au too high, so any transitions from them begin too low, in a true metal by some tenths of an eV.", "The lowest plasmon is taken as the first energy at which ε₁ rises through zero with an ε₂ under 2, or under 5 if that zero is sharp."], "structure": {"cell": {"a": 4.145, "c": 6.859}, "sites": [["Cu", "1a", 0, 0, 0], ["Au", "1c", 0.5, 0.5, 0], ["Au", "4i", 0, 0.5, 0.2837], ["Si", "1d", 0.5, 0.5, 0.5]], "relaxed_in": "r²SCAN", "starting_structure": "a calculated one from the Open Quantum Materials Database"}, "values": {"unscreened_plasma_energy_of_free_electrons_eV": 7.29, "polarisation_of_plasmon_and_onset": "none, as they are those of the mean ε", "lowest_plasmon_eV": null, "interband_onset_eV": null, "reflectance_percent": {"450 nm": 53, "550 nm": 72, "633 nm": 79, "650 nm": 79}, "permittivity_at_633_nm": {"ε1": -17, "ε2": 11}, "interband_ε2": {"0.5 eV": 98, "0.75 eV": 42, "1 eV": 26, "1.25 eV": 20, "1.5 eV": 20, "2 eV": 9.5, "3 eV": 8.2, "5 eV": 4.5}, "plasmonic_quality_−ε1/ε2_at_633_nm": 1.6, "colour_CIELAB": {"L*": 88, "a*": 1, "b*": 15, "C*": 15}, "sunlight_absorbed_by_an_opaque_piece_percent": 23, "daylight_through_a_10_nm_film_percent": 37, "width_of_hyperbolic_range_eV": 0.0, "absorption_of_a_small_sphere_in_water_um2_per_um3": {"400 to 700 nm": 24, "700 to 1350 nm": 2.5}, "mean_interband_ε2_from_800_to_2500_nm": 35}, "ground_state": {"method": "r²SCAN", "program": "dft", "energy_above_hull_meV_per_atom": 33, "magnetic_order": "none"}, "notes_on_the_results": {"notes": ["The free electrons' plasma energy is 7.29 eV (7.3 across c and 7.4 along c). The mean ε₁ first rises through zero at 5.17 eV, but with an ε₂ of 4.5 that is too damped to count as a plasmon. With such a loss a zero counts only if its width is under a fifth of its energy, and this one's width is 2.95 eV. The mean ε has no plasmon up to 22 eV.", "The mean ε₂ of the transitions between bands is already over 1 at 0.3 eV, the lowest energy that is looked at, so no onset is given.", "The absorption of a small sphere of it in water has no strong, clear peak between 0.5 and 5 eV, but rises to 84 μm² per μm³ by 5 eV. The sphere's plasmon needs ε₁ near −3.5 and a small ε₂.", "From 5.01 eV to 5.76 eV, ε₁ is negative for one polarisation and positive for another, and that is the widest of several such stretches. But to count as hyperbolic it has to be larger in size than ε₂ in both, and no such range is 0.05 eV wide. Within that stretch it comes nearest at 5.24 eV, where ε is 0.58 + 5.1i across c and −0.61 + 3.6i along c."]}, "run_times": {"this_property": ["r²SCAN single point with independent-particle optics (7 atoms, 512 k-points, 97 bands, k·p interpolation between the k-points): 62 s on 4 vCPUs (AMD EPYC)."]}}